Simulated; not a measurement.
{"formula": "BaFe2C2", "space_group": "I4/mmm", "property": "altermagnetism and spin splitting", "method": {"name": "r²SCAN", "program": "dft", "known_error": "Its classing of a given order agreed with a second analysis for all 137 antiferromagnets in our tests, so it is as sure as the calculated order and structure."}, "notes": ["In the calculated order, spins are opposed in all of the Fe–Fe pairs at 2.51 Å and in none at 3.55 Å. The real crystal's pattern can be another.", "The remaining notes are on the crystal's structure and ground state.", "r²SCAN puts the magnetic metals Cr, Fe and Co too low in energy beside many of their compounds, so one that has been made can seem unstable, most of all where that element is among its competing phases.", "r²SCAN can give a metal moments that are too large, or that the real one lacks, and can choose the wrong order."], "structure": {"cell": {"a": 3.548, "c": 11.241}, "sites": [["Ba", "2a", 0, 0, 0], ["Fe", "4d", 0, 0.5, 0.25], ["C", "4e", 0, 0, 0.3182]], "relaxed_in": "r²SCAN", "starting_structure": "a calculated one, made by putting other elements into a structure from the Materials Project or the Crystallography Open Database and relaxing it with the learned potential PET-OMat"}, "values": {"is_altermagnet": false, "largest_spin_moment_within_a_sphere_μB": 1.52}, "ground_state": {"method": "r²SCAN", "program": "dft", "energy_above_hull_meV_per_atom": 161, "magnetic_order": "antiferromagnetic"}, "notes_on_the_results": {"notes": ["It isn't an altermagnet, since a translation takes one spin's atoms to the other's, which makes the two spins' bands the same at every k-point. None of the orders that were searched is one."]}}